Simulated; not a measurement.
{"formula": "Ag4SO4", "space_group": "I-42m", "property": "electric field gradients and quadrupole couplings", "method": {"name": "r²SCAN", "program": "dft", "known_error": "In our tests on 74 crystals, 83 quadrupole couplings of various elements lay typically 10% from the measured ones, and within 25% four times in five, though small ones can be far off."}, "notes": ["The gradients are for atoms at rest. Vzz is the tensor's principal value of largest size. A coupling is the size of eQVzz/h, for the isotope's tabulated quadrupole moment Q (Stone, IAEA, INDC(NDS)-0833, 2021).", "The remaining notes are on the crystal's structure and ground state.", "r²SCAN puts Cu's and Ag's filled d levels too high, so such a compound's gap is typically 0.8 to 1.5 eV too narrow, and can close."], "caution": "Some of these results are doubtful; see the notes after them.", "structure": {"cell": {"a": 8.195, "c": 4.136}, "sites": [["Ag", "8f", 0.334, 0, 0], ["S", "2b", 0, 0, 0.5], ["O", "8i", 0.1064, 0.1064, 0.2992]], "relaxed_in": "r²SCAN", "starting_structure": "a calculated one, made by putting other elements into a structure from the Materials Project or the Crystallography Open Database and relaxing it with the learned potential PET-OMat"}, "values": {"sites": {"Ag": {"Vzz_1e21_V_per_m2": 10.5, "asymmetry": 0.66}, "S": {"Vzz_1e21_V_per_m2": -0.09, "asymmetry": 0.0, "isotope": "33S", "quadrupole_coupling_size_MHz": 0.157, "highest_NQR_line_MHz": 0.079}, "O": {"Vzz_1e21_V_per_m2": 13.7, "asymmetry": 0.22, "Vzz_axis": "towards a neighbouring S", "isotope": "17O", "quadrupole_coupling_size_MHz": 8.5, "highest_NQR_line_MHz": 2.53}}}, "ground_state": {"method": "r²SCAN", "program": "dft", "energy_above_hull_meV_per_atom": 78, "magnetic_order": "none"}, "notes_on_the_results": {"notes": ["By Löwdin's projections, O's p orbital along the axis of Vzz holds 1.46 electrons, and the two across it 1.80 each on average. These counts move charge from anions to cations, so they compare only between sites with like neighbours, and to about 0.03 electron. In our tests such counts followed large changes of a gradient, but not always those of about 10%.", "At Ag and S, a coarser mesh of k-points may change the gradient by up to a quarter, or by 0.04 × 10²¹ V/m² where it is small."]}, "run_times": {"this_property": ["r²SCAN single point with electric field gradients (9 atoms, 2,880 k-points): 17 s on 16 vCPUs (AMD EPYC).", "r²SCAN single point with electric field gradients (9 atoms, 1,280 k-points): 34 s on 4 vCPUs (AMD EPYC).", "r²SCAN single point (9 atoms, 648 k-points): 30 s on 4 vCPUs (AMD EPYC).", "Together these used 8.8 vCPU-minutes."]}}